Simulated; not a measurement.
{"formula": "InF3", "space_group": "Cmcm", "property": "orbital make-up of the electronic states", "method": {"name": "r²SCAN, with Löwdin's projections of the states", "program": "our DFT code", "known_error": "In our tests on 61 crystals, our DFT code and VASP agreed within 0.05 eV on a centre and 1 point on a share nine times in ten, but another choice of orbitals often changes a share by 10 to 60% of itself, and typically moves a centre by 0.1 eV, or by 0.3 for an early metal's d and 0.7 for a metal's p."}, "notes": ["Our DFT code projects the states on free atoms' orbitals, made orthogonal by Löwdin's method, and our own script averages over energy, so counts and shares are approximate.", "A shell's centre is the mean energy of the middle 80% of its filled states, over all its element's atoms, and its marks are the means around their 10% and 90% points. Its count includes its share of the bonds, so a formally empty shell has one too.", "What a shell has below the lowest energy that is counted, as in the 2s bands of N, O and F, is left out, so its count can be short.", "Energies are from the valence-band top, and states are counted down to −12 eV, or −17 for In 5s. A shell may have gaps between its marks, so its centre is a mean and needn't be a level. Weight in a distant band can pull a mark far out, and the centre too.", "The shares of the highest filled and the lowest empty state are means over any states that are degenerate with them. Those within 0.3 eV can differ, since a flatter band nearby can outweigh that state.", "The rest of the states lies in shells that aren't named, such as most elements' outer s, or in no orbital, as between the atoms.", "These states are calculated without spin–orbit coupling, which would split In 5p.", "The remaining notes are on the crystal's structure and ground state.", "The gap of a halide in r²SCAN is typically 25 to 35% too narrow, by our tests."], "values": {"filled_shells": {"In 5s": {"electrons_per_atom": 0.4, "centre_eV": -3.91, "lower_mark_eV": -4.6, "upper_mark_eV": -2.5}, "In 5p": {"electrons_per_atom": 0.5, "centre_eV": -2.03, "lower_mark_eV": -3.3, "upper_mark_eV": -1.0}, "F 2p": {"electrons_per_atom": 5.6, "centre_eV": -0.98, "lower_mark_eV": -3.2, "upper_mark_eV": -0.2}}, "shares_within_0.3_eV_of_the_valence_band_top_percent": {"F 2p": 97, "the rest": 3}, "shares_within_0.3_eV_of_the_conduction_band_bottom_percent": {"In 5s": 75, "F 2p": 8, "In 5p": 3, "the rest": 14}, "shares_of_the_highest_filled_state_percent": {"F 2p": 91, "the rest": 9}, "shares_of_the_lowest_empty_state_percent": {"In 5s": 79, "F 2p": 7, "the rest": 14}}, "structure": {"cell": {"a": 7.946, "b": 13.572, "c": 7.974}, "sites": [["In", "4a", 0, 0, 0], ["In", "8d", 0.25, 0.25, 0], ["F", "4c", 0, 0.0436, 0.25], ["F", "8f", 0, 0.2808, 0.0536], ["F", "8g", 0.208, 0.7157, 0.25], ["F", "16h", 0.1831, 0.105, 0.5492]], "relaxed_in": "r²SCAN", "starting_structure": "a guess, made by putting other elements into another crystal's structure, and relaxing or resizing it with learned potentials"}, "ground_state": {"method": "r²SCAN", "program": "our DFT code", "energy_above_hull_meV_per_atom": 12, "magnetic_order": "none"}, "notes_on_the_results": {"notes": ["The remaining notes are on the crystal's structure and ground state.", "The crystal lies 12 meV per atom above another structure of this formula, a measured one (COD 1535574) in space group R-3c."]}, "run_times": {"this_property": ["Our DFT code, r²SCAN single point with density of states (24 atoms, 4×4×4 k-mesh, 448-point k-mesh for the density of states): 21 s on 16 vCPUs (AMD EPYC)."]}}